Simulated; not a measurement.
{"formula": "RhAuSn4", "space_group": "P4/mmm", "property": "optical response and colour of a metal", "method": {"name": "r²SCAN", "program": "dft", "known_error": "In our tests on 21 metals, its reflectance near 633 nm missed the measured one by 4 percentage points in the median, but by 19 to 28 in copper, TiN and AuAl₂, and in an earlier test by 38 in VN."}, "notes": ["The spectrum is that of independent particles, without local fields or spin–orbit coupling. The free electrons' damping isn't calculated, but taken as 0.1 eV. The transitions between bands are smeared by 0.1 eV, and their lifetimes, which would smooth peaks and dips, are left out.", "A reflectance is a flat surface's at normal incidence, and the colour is that of its mirror reflection in daylight. They and ε are means over polarisations. The film is free-standing and has that mean ε, and the sunlight is AM1.5G. The sphere is far smaller than the wavelength, and a value for a range is a mean over photon energy. The dip is the lowest clear local minimum from 390 to 750 nm, and its place is only rough.", "The lowest plasmon is taken as the first energy at which ε₁ rises through zero with an ε₂ under 2, or under 5 if that zero is sharp. The strongest peak of energy loss can lie far higher. Over 8 eV ε₁ often grazes zero, so the plasmon can be many eV wide, and another zero could have counted. Its energy hasn't been tested against measurement.", "The remaining notes are on the crystal's structure and ground state.", "r²SCAN puts grey tin, the reference for Sn, about 0.1 eV per atom too far below white tin, the metal (against the real difference in Mehl et al., arXiv:2010.07168). So a metal's formation energy can be about 0.1 eV too high for each Sn atom, as our fit to measured intermetallics also finds, with a wide scatter. That changes its energy above the hull only where elemental Sn is a competing phase."], "structure": {"cell": {"a": 4.589, "c": 6.568}, "sites": [["Rh", "1a", 0, 0, 0], ["Au", "1d", 0.5, 0.5, 0.5], ["Sn", "4i", 0, 0.5, 0.2372]], "relaxed_in": "r²SCAN", "starting_structure": "a calculated one from the Alexandria database"}, "values": {"unscreened_plasma_energy_of_free_electrons_eV": 5.51, "least_unscreened_plasma_energy_over_polarisations_eV": 5.34, "polarisation_of_plasmon_and_onset": "none, as they are those of the mean ε", "lowest_plasmon_eV": 14.07, "interband_onset_eV": null, "reflectance_percent": {"450 nm": 54, "550 nm": 64, "633 nm": 63, "650 nm": 63}, "permittivity_at_633_nm": {"ε1": -5.9, "ε2": 30}, "dip_in_reflectance": {"wavelength_nm": 450, "reflectance_percent": 54}, "interband_ε2": {"0.5 eV": 53, "0.75 eV": 39, "1 eV": 34, "1.25 eV": 28, "1.5 eV": 21, "2 eV": 28, "3 eV": 16, "5 eV": 6.7}, "plasmonic_quality_−ε1/ε2_at_633_nm": 0.2, "colour_CIELAB": {"L*": 83, "a*": -1, "b*": 8, "C*": 8}, "sunlight_absorbed_by_an_opaque_piece_percent": 36, "daylight_through_a_10_nm_film_percent": 20, "width_of_hyperbolic_range_eV": 0.0, "absorption_of_a_small_sphere_in_water_um2_per_um3": {"400 to 700 nm": 14, "700 to 1350 nm": 5.0}, "mean_interband_ε2_from_800_to_2500_nm": 34}, "ground_state": {"method": "r²SCAN", "program": "dft", "energy_above_hull_meV_per_atom": 24, "magnetic_order": "none"}, "notes_on_the_results": {"notes": ["The free electrons' plasma energy is 5.51 eV (5.3 across c and 5.8 along c). The mean ε₁ first rises through zero at 1.57 eV, but with an ε₂ of 23 that is too damped to count as a plasmon. The lowest zero that is sharp, or has little loss, is the plasmon at 14.07 eV.", "Up to 8 eV, the mean ε₂ of the transitions between bands has a local peak of 31 at 1.9 eV. It is already over 1 at 0.3 eV, the lowest energy that is looked at, so no onset is given. A clear window, in which it stays under 1 just above the plasmon, is looked for only where the plasmon lies under 5 eV.", "The absorption of a small sphere of it in water has no strong, clear peak between 0.5 and 5 eV, but rises to 77 μm² per μm³ by 5 eV. The sphere's plasmon needs ε₁ near −3.5 and a small ε₂.", "From 1.48 eV to 1.88 eV, ε₁ is negative for one polarisation and positive for another. But to count as hyperbolic it has to be larger in size than ε₂ in both, and no such range is 0.05 eV wide. Within that stretch it comes nearest at 1.52 eV, where ε is −4.9 + 25i across c and 3.4 + 17i along c."]}, "run_times": {"this_property": ["r²SCAN single point with independent-particle optics (6 atoms, 490 k-points, 45 empty bands, k·p interpolation between the k-points): 8.1 min on 4 vCPUs (AMD EPYC)."]}}